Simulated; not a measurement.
{"formula": "Cu3O2(AsF6)", "space_group": "C2/m", "property": "lattice thermal conductivity", "of": {"temperature_K": 300}, "method": {"name": "the phonons' Boltzmann equation by relaxation times, with three-phonon and isotope scattering but none by electrons or spins, and wave-like tunnelling between branches, on forces from r²SCAN+rVV10", "program": "The DFT code and phono3py 4.13, with our own scripts for the force constants", "known_error": "In our tests near 300 K, some in PBEsol, crystals that were too anharmonic for this method or had imaginary modes came out at 0.3 to 4 times the measured value."}, "notes": ["The crystal is taken as perfectly ordered, and any mixing of its elements on one kind of site, as in a solid solution, would usually lower the conductivity, and greatly if their masses differ widely.", "The forces are those of the ferromagnetic state that was calculated, at 0 K. Heat that the spins carry is left out, and so is their scattering of phonons. That scattering would lower the lattice's part, above all where the spins are disordered. In r²SCAN+rVV10 the crystal has no gap, or one of under 0.1 eV. Heat that electrons carry, which is most of a good metal's, is left out, and so is their scattering of phonons. In our test, InAs, InSb and black phosphorus, whose calculated gaps are under 0.1 eV, came within 13% of their measured conductivities. Cu, TiC and θ-TaN came within 15% of the lattice's part in published calculations that have that scattering, but W was 4 times as high. Al was about 2 to 3.5 times as high as published even without it. TiN, HfN, TaC and NbC, which were checked for their high values, were 4 to 9 times as high as published lattice parts.", "An element's sites are numbered in the order in which the structure lists them.", "The supercells' electrons are smeared by 0.2 eV, which weakens any anomaly that comes from the Fermi surface.", "Wavevectors q are in the reciprocal axes of the conventional cell.", "The remaining notes are on the crystal's structure and ground state.", "r²SCAN binds monovalent Cu in oxides too weakly against divalent Cu and the metal, by about 0.1 eV for each Cu atom in our test against measurement. So it makes Cu₂O unstable against CuO and Cu, though the real one is stable.", "Without a U, r²SCAN+rVV10 can turn an insulating oxide or halide with moments into a metal.", "r²SCAN+rVV10 can give a metal moments that are too large, or that the real one lacks, and can choose the wrong order."], "caution": "Some of these results are doubtful; see the notes after them.", "structure": {"cell": {"a": 10.561, "b": 6.107, "c": 5.088, "beta": 91.48}, "sites": [["Cu", "2a", 0, 0, 0], ["Cu", "4e", 0.25, 0.25, 0], ["As", "2d", 0, 0.5, 0.5], ["O", "4i", 0.1642, 0, 0.9465], ["F", "4i", 0.4138, 0, 0.1999], ["F", "8j", 0.1001, 0.2985, 0.3813]], "relaxed_in": "r²SCAN+rVV10", "starting_structure": "a calculated one from the Alexandria database"}, "values": {"conductivity_W_per_m_K": null}, "ground_state": {"method": "r²SCAN+rVV10", "program": "dft", "energy_above_hull_meV_per_atom": 166, "magnetic_order": "ferromagnetic", "kind_of_order_is_decided_in_this_method": false}, "notes_on_the_results": {"notes": ["The conductivity isn't settled, since the fitted force constants give imaginary phonons, among them one of 18i cm⁻¹ at q = (0, 1/3, 0) (in the Brillouin zone of C2/m), with 65% of its kinetic energy on F (45% on F2 and 20% on F1), 16% on As and 16% on Cu (11% on Cu2), so the crystal may be unstable at 0 K in this method, though the error from the fit or the k-points can be as large in a soft mode.", "With the imaginary modes simply left out, phono3py gives 1.8 W/(m K) at 300 K, as a mean over directions, with principal values from 1.1 to 2.2. That is by relaxation times and tunnelling, and without four-phonon scattering. It may be far off, and counts as no value. In our test in DFT, five real crystals with modes of up to 110i cm⁻¹ came out at 0.3 to 1.9 times their measured conductivities.", "Its harmonic spectrum, by frozen waves, leaves it unsettled whether any mode is imaginary. The lowest came out at 36i cm⁻¹ at Γ.", "The remaining notes are on the crystal's structure and ground state.", "The magnetic order is undecided, since the lowest states are too close to rank with confidence."]}, "run_times": {"this_property": ["Drawing of randomly displaced supercells: 2 s on 4 vCPUs (Intel Xeon).", "r²SCAN+rVV10 single point, 122 runs (spin-polarised): from 31 s (36 atoms, 32 k-points) to 3.5 min (60 atoms, 36 k-points) on 16 vCPUs, summing to 2.4 h.", "phono3py, harmonic phonons, after a fit of force constants to given forces (12 atoms, 810 q-points): 96 s on 16 vCPUs (Intel Xeon).", "phono3py, phonon Boltzmann transport by relaxation times with three-phonon scattering, after a fit of force constants to given forces (12 atoms, 810 q-points): 5.0 min on 16 vCPUs (Intel Xeon).", "Together these used 40 vCPU-hours."]}}